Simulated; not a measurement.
{"formula": "Tl2SrCrCl6", "space_group": "P-1", "property": "magnetocrystalline anisotropy and orbital moments", "method": {"name": "r²SCAN with spin–orbit coupling, in the projected form, by second variation", "program": "dft", "known_error": "Our tests hardly cover such a crystal, and so don't give its error. r²SCAN has no unique form for spins that can tilt. On 60 random magnets with small cells, in the DFT code but with older PAW data and coarser k-meshes, the spin–orbit part in its multicollinear form, which we trust less, differed from the projected form's by a median of 21%, and had the other sign for 6. In the projected form, second variation came within 10% of self-consistent runs for 56 of the 58 of those that had both."}, "notes": ["These values belong to the calculated collinear order, which may well not be the real one, and another order would have others.", "With so heavy an element, second variation can be a third off a self-consistent result.", "None of the insulators with first-row d³ or high-spin d⁵ ions that we set against measurement had a measured anisotropy over 0.3 meV per magnetic atom. Where the calculated one was larger, PBE and r²SCAN have differed by as much as a factor of two or three.", "The anisotropy is for 0 K, and includes the dipolar energy. We haven't tested the orbital moments against measurements.", "The remaining notes are on the crystal's structure and ground state.", "In our tests on five chlorides and bromides, the gap in r²SCAN with a U was up to 1.5 eV too narrow.", "r²SCAN+U+rVV10 can choose the wrong magnetic order, or give one to a crystal that really has none."], "caution": "Some of these results are doubtful; see the notes after them.", "values": {"anisotropy_constant_MJ_per_m3": 0.22, "anisotropy_energy_meV_per_magnetic_atom": 0.39, "easy_axis": "[0.41 0.43 1]", "hard_axis": "[1 0.27 0.13]", "direction_is_clear_of_the_known_error": null, "spin_magnetisation_T": 0.17, "orbital_moments_μB": {"spins along [0.41 0.43 1]": {"Cr": -0.03}, "spins along [−0.18 1 0.08]": {"Cr": -0.009}}}, "structure": {"cell": {"a": 7.102, "b": 7.12, "c": 7.392, "alpha": 118.49, "beta": 116.92, "gamma": 90.33}, "sites": [["Tl", "2i", 0.2702, 0.7372, 0.5003], ["Sr", "1a", 0, 0, 0], ["Cr", "1e", 0.5, 0.5, 0], ["Cl", "2i", 0.1826, 0.3252, 0.9611], ["Cl", "2i", 0.2827, 0.2909, 0.5041], ["Cl", "2i", 0.3506, 0.8053, 0.0144]], "relaxed_in": "r²SCAN+U+rVV10 (U = 1 eV on Cr)", "starting_structure": "a calculated one from the Alexandria database"}, "ground_state": {"method": "r²SCAN+U+rVV10", "program": "dft", "energy_above_hull_meV_per_atom": 52, "magnetic_order": "ferromagnetic", "kind_of_order_is_decided_in_this_method": false}, "notes_on_the_results": {"notes": ["These values may be far off, even in sign, since it is an insulator whose Cr has 4 of one spin's d orbitals, and none of the other's, over 80% full.", "Spin–orbit coupling is added to the collinear state by second variation. In r²SCAN the spin moments within atomic spheres are Cr 3.43 μB. This calculation leaves out the U, so its moments and gap differ from the ground state's. Without spin–orbit coupling, and on a rough k-mesh, the gap is about 1.1 eV.", "The easiest direction comes out as [0.41 0.43 1]. Spins along [−0.18 1 0.08] cost 0.393 meV per magnetic atom more, and along [1 0.27 0.13], the hardest, 0.416. The barrier between the first two is K = 0.224 MJ/m³.", "In meV per magnetic atom, the energy along [−0.18 1 0.08] less that along [0.41 0.43 1] is made of +0.392 from spin–orbit coupling in second variation and +0.001 from the dipolar fields between the atoms (without a sample's shape). Half the change in each element's spin–orbit energy is Tl +0.010, Sr +0.004, Cr +0.418, Cl −0.036. That splits what two elements cause together equally between them, and would add up to the first part if second order were exact.", "Orbital moments are means over a site's atoms, projected on orthogonalised (Löwdin) atomic orbitals, in second variation, and positive where parallel to the atom's spin.", "The anisotropy field 2|K|/M would be 3.40 T and the hardness 3.20, but no field, magnetic hardness or energy product is given as a value where μ₀M is under 0.2 T.", "The dipolar part is summed over the spin density of the run without spin–orbit coupling. It leaves out each atom's field on itself, taking an atom to be all the points that lie nearest to it. With touching spheres as the atoms, it would be +0.009 meV per magnetic atom, in place of +0.001.", "In its projected form, r²SCAN sees the spin density only along the direction that is being tested, so a tilt of the spins away from that direction has no exchange field.", "The finest k-mesh has 288 points, with a smearing of 0.05 eV. The directions are compared by their free energies at that smearing. The PAW data and the cutoff, of 528 eV, are the defaults of the DFT code.", "The remaining notes are on the crystal's structure and ground state.", "The magnetic order is undecided, since the lowest states are too close to rank with confidence. The spins lie 7.1 Å or more apart and hardly couple, so they would be paramagnetic at all but the lowest temperatures."]}, "run_times": {"this_property": ["r²SCAN single point (10 atoms, 36 k-points, spin-polarised): 15 s on 4 vCPUs (Intel Xeon).", "NumPy and SciPy, dipolar sum over the spin density: 8 s on 4 vCPUs (Intel Xeon).", "r²SCAN single point with force-theorem magnetic anisotropy, continued from the converged state (10 atoms, 36 k-points, 288-point k-mesh for the non-self-consistent bands, spin-polarised): 2.4 min on 4 vCPUs (Intel Xeon).", "Together these used 11 vCPU-minutes."]}}